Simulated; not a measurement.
{"formula": "Mg2TiO2(BO3)", "space_group": "Pbam", "property": "altermagnetism and spin splitting", "method": {"name": "r²SCAN+U (U = 1.4 eV on Ti)", "program": "dft", "known_error": "Its classing of a given order agreed with a second analysis for all 137 antiferromagnets in our tests, so it is as sure as the calculated order and structure."}, "notes": ["The remaining notes are on the crystal's structure and ground state.", "r²SCAN+U can choose the wrong magnetic order, or give one to a crystal that really has none.", "A U can give moments to a compound with one d electron that really has none, as it does the metal SrVO₃, and VO₂, whose ions really pair."], "values": {"is_altermagnet": false, "largest_spin_moment_within_a_sphere_μB": 0.69, "best_other_order_less_best_altermagnet_meV_per_magnetic_atom": -22}, "structure": {"cell": {"a": 9.278, "b": 12.378, "c": 3.057}, "sites": [["Mg", "2a", 0, 0, 0], ["Mg", "2d", 0, 0.5, 0.5], ["Mg", "4g", 0.0058, 0.2816, 0], ["Ti", "4h", 0.2407, 0.1153, 0.5], ["B", "4h", 0.223, 0.8605, 0.5], ["O", "4g", 0.1098, 0.1422, 0], ["O", "4g", 0.1142, 0.5784, 0], ["O", "4h", 0.1287, 0.3582, 0.5], ["O", "4h", 0.1463, 0.9568, 0.5], ["O", "4h", 0.1459, 0.7644, 0.5]], "relaxed_in": "r²SCAN+U (U = 1.4 eV on Ti)", "starting_structure": "a calculated one from the Materials Project"}, "ground_state": {"method": "r²SCAN+U", "program": "dft", "energy_above_hull_meV_per_atom": 0, "magnetic_order": "antiferromagnetic"}, "notes_on_the_results": {"notes": ["In the calculated order, spins are opposed in all of the Ti–Ti pairs at 3.06 Å. The real crystal's pattern can be another.", "It isn't an altermagnet, since a translation takes one spin's atoms to the other's, which makes the two spins' bands the same at every k-point. Of the orders that were searched, the best altermagnet lies 22 meV per Ti higher. That compares the best order of each sort on the structure and k-points of the search's rougher runs, and so leaves out what each gains by relaxing."]}}